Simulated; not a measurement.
{"formula": "Cs2NbBr2Cl4", "space_group": "I4/mmm", "property": "band gap", "method": {"name": "HSE06, without phonons or spin–orbit coupling", "program": "dft", "known_error": "In our one test on a magnet of a 4d or 5d metal HSE06's gap was about 2 eV wider than the measured one, and in 44 magnetic insulators of 3d metals it missed by 0.7 eV on average."}, "notes": ["The least direct gap is taken within one spin.", "An atomic sphere holds only a third to three quarters of a 4d or 5d ion's spin.", "Coordinates of k are in the reciprocal axes of the conventional cell.", "The remaining notes are on the crystal's structure and ground state.", "r²SCAN+rVV10 can choose the wrong magnetic order, or give one to a crystal that really has none."], "caution": "The crystal's structure or ground state is in some doubt; see the notes after the results.", "values": {"band_gap_eV": 1.35, "gap_type": "indirect", "valence_top_at": "zone-boundary point k = (0, 0, 1)", "conduction_bottom_at": "Γ", "least_direct_gap_eV": 1.4, "least_direct_gap_at": "zone-boundary point k = (0, 0, 1)", "sizes_of_the_largest_moments_within_atomic_spheres_μB": {"Nb": 0.64}}, "structure": {"cell": {"a": 7.375, "c": 10.356}, "sites": [["Cs", "4d", 0, 0.5, 0.25], ["Nb", "2a", 0, 0, 0], ["Br", "4e", 0, 0, 0.2511], ["Cl", "8h", 0.2318, 0.2318, 0]], "relaxed_in": "r²SCAN+rVV10", "starting_structure": "a calculated one from the Alexandria database"}, "ground_state": {"method": "r²SCAN+rVV10", "program": "dft", "energy_above_hull_meV_per_atom": 0, "band_gap_eV": 0.24, "magnetic_order": "ferromagnetic", "kind_of_order_is_decided_in_this_method": false}, "notes_on_the_results": {"notes": ["Both edges belong to the majority spin.", "The remaining notes are on the crystal's structure and ground state.", "The magnetic order is undecided, since the lowest states are too close to rank with confidence.", "A distortion to a lower symmetry strains the crystal by up to 0.3% and shifts atoms by up to 0.02 Å, which is averaged out in the structure that is given."]}, "run_times": {"this_property": ["HSE06 single point with band energies, 2 runs (9 atoms, 3×3×3 k-mesh, spin-polarised): 11 s (bands at 4 k-points) and 12 s (bands at 5 k-points) on 16 vCPUs (AMD EPYC)."]}}